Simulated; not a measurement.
{"formula": "TiVMo2O6", "space_group": "R3", "property": "refractive index and optical absorption", "method": {"name": "r²SCAN+U by independent particles, moved to HSE06's gap, without excitons, local fields, phonons or spin–orbit coupling", "program": "our DFT code", "known_error": "We have no test on magnets, and in our tests on 54 other crystals with direct gaps over 1.2 eV, it missed the refractive index measured below the gap by 3% on average."}, "notes": ["In a magnet one shift for all transitions is crude, and those within an ion's own shell, which colour many such crystals, are missing.", "The onsets share the error of HSE06's gap. In our tests on 44 magnetic insulators of 3d metals, HSE06 missed the measured gap, mostly an edge of absorption, by 0.7 eV on average, and was usually too wide.", "Coordinates of k are in the reciprocal axes of the conventional cell.", "The remaining notes are on the crystal's structure and ground state.", "In r²SCAN+U, our DFT code puts Mo₂O₃, of which our lists have no measured sample, 0.2 eV per Mo below a mixture of Mo and MoO₂, with the metal at its fitted energy. VASP, whose U acts on other orbitals, puts it 0.1 eV above. So the energy of a reaction in which trivalent Mo changes its valence is unsure by a few tenths of an eV per Mo, which can bear on the energy above the hull.", "The gap in r²SCAN+U may be too narrow, but a U on Mo or W can also open a gap in a crystal that is really a metal.", "r²SCAN+U can choose the wrong magnetic order, or give one to a crystal that really has none."], "caution": "Some of these results are doubtful; see the notes after them.", "values": {"refractive_index_at_long_wavelengths": 2.52, "electronic_permittivity": 6.36, "refractive_index_at_589_nm": 3.39, "refractive_index_at_589_nm_by_polarisation": {"across c": 3.41, "along c": 3.36}, "birefringence_at_long_wavelengths": 0.013, "birefringence_at_589_nm": 0.05, "abbe_number": null, "onset_of_direct_absorption_at_1_per_μm_eV": 2.12, "onset_above_band_gap_eV": 0.31, "onset_of_direct_absorption_at_10_per_μm_eV": 2.17, "direct_absorption_at_589_nm_per_μm": 0, "efficiency_of_an_ideal_solar_cell_0.5_μm_thick_by_direct_absorption_percent": 15.5}, "structure": {"cell": {"a": 5.219, "c": 14.349}, "sites": [["Ti", "3a", 0, 0, 0], ["V", "3a", 0, 0, 0.4951], ["Mo", "3a", 0, 0, 0.3002], ["Mo", "3a", 0, 0, 0.8021], ["O", "9b", 0.0279, 0.3353, 0.0626], ["O", "9b", 0.0438, 0.6806, 0.5689]], "relaxed_in": "r²SCAN+U (U = 1.4 eV on Ti, 1 eV on V and 2.7 eV on Mo)", "starting_structure": "a calculated one from the Alexandria database"}, "ground_state": {"method": "r²SCAN+U", "program": "our DFT code", "energy_above_hull_meV_per_atom": 30, "magnetic_order": "ferrimagnetic"}, "notes_on_the_results": {"notes": ["Every transition is moved up by 0.80 eV, which makes the least direct gap 2.12 eV, as in HSE06. The band gap in HSE06 is 1.82 eV, and without phonons nothing is absorbed between the two.", "The transition across r²SCAN+U's least direct gap, at the zone-boundary point k = (0.5, 0, 0.5), is weak: its Kane energy 2|p|²/m is 0.10 eV, as a mean over polarisations (0.14 across c and 0.01 along c). No transition at that point up to 3.0 eV higher has a mean Kane energy of 1 eV. But absorption is strong just above that gap, so the transition across the least direct gap doesn't describe the edge.", "The polarisations' onsets lie close together: their spread, from where one reaches 1 per μm to where all do, is 0.02 eV.", "Up to 9 eV, the mean ε₂, smoothed by 0.1 eV, has peaks of 6.7 at 2.4 eV, 3.1 at 3.8 eV and 5.2 at 6.2 eV.", "The mean index doesn't rise from 656 nm to 486, where it is 2.90 and 2.27, so it has no Abbe number.", "Sunlight (AM1.5G) offers 19.2 mA/cm² above the band gap of 1.82 eV, of which a film 500 nm thick on a mirror, with no reflection at its front, absorbs 11.2 by direct transitions. With only the radiative loss of a perfect absorber with that gap, a film's efficiency would be 15.5%. With so indirect a gap a real film also absorbs with a phonon's help, as silicon does, and could be far more efficient.", "HSE06 can hold up moments and open a false gap in a compound of a 4d or 5d metal that is really a metal, as many ruthenates and molybdates are.", "The remaining notes are on the crystal's structure and ground state.", "The lowest calculated mixture of competing phases rests on the fitted energy of Mo, with which that metal's compounds are usually off by 0.1 eV for each of its atoms, and seldom by over 0.3. Alloys and other metal-rich compounds of Mo are left out in r²SCAN+U, and one of them might lower the mixture."]}, "run_times": {"this_property": ["Our DFT code, HSE06 single point with band energies (10 atoms, 4×4×4 k-mesh, bands at 3 k-points, spin-polarised): 38 s on 16 vCPUs (AMD EPYC).", "Our DFT code, r²SCAN+U single point with independent-particle optics (10 atoms, 392 k-points, 93 bands, k·p interpolation between the k-points, spin-polarised): 43 s on 16 vCPUs (AMD EPYC).", "Our DFT code, r²SCAN+U single point with independent-particle optics (10 atoms, 392 k-points, 1 k-point for the optics, 33 empty bands, spin-polarised): 33 s on 16 vCPUs (AMD EPYC).", "Together these used 30 vCPU-minutes."]}}